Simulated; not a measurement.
{"formula": "AgCu2PSe4", "space_group": "I-42m", "property": "elastic stiffness", "method": {"name": "r²SCAN, from the stresses under strains of about 1% with the atoms relaxed, at 0 K", "program": "dft", "known_error": "In our tests of r²SCAN on semiconductors and insulators without moments, the bulk modulus was typically 6% from the measured one (167 crystals), and the shear modulus 4%, mostly too high (57)."}, "notes": ["The constants are the independent ones, in Voigt's notation, with x along a and y in the plane of a and b.", "The first three moduli are a polycrystal's, as Hill's means of Reuss's and Voigt's bounds, and they give the sound speeds and the Debye temperature. The hydrostatic bulk modulus is a single crystal's, in the limit of zero pressure. The minimum conductivity is Cahill's estimate of what vibrations alone would carry in the same solid fully disordered, at high temperature, and isn't the crystal's.", "An elastically stable crystal can still have unstable vibrations.", "The remaining notes are on the crystal's structure and ground state.", "r²SCAN puts Cu's and Ag's filled d levels too high, so such a compound's gap is typically 0.6 to 1.1 eV too narrow, and can close."], "structure": {"cell": {"a": 5.789, "c": 10.385}, "sites": [["Ag", "2a", 0, 0, 0], ["Cu", "4d", 0, 0.5, 0.25], ["P", "2b", 0, 0, 0.5], ["Se", "8i", 0.2215, 0.2215, 0.3693]], "relaxed_in": "r²SCAN", "starting_structure": "a calculated one from the Alexandria database"}, "values": {"bulk_modulus_GPa": 64.2, "shear_modulus_GPa": 19.7, "young_modulus_GPa": 53.7, "poisson_ratio": 0.36, "elastically_stable": true, "elastic_constants_GPa": {"C11": 84.4, "C12": 57.8, "C13": 54.9, "C33": 75.5, "C44": 23.2, "C66": 33.8}, "density_g_per_cm3": 5.55, "hydrostatic_bulk_modulus_GPa": 63.9, "bulk_modulus_bounds_GPa": [63.9, 64.4], "shear_modulus_bounds_GPa": [18.3, 21.2], "universal_anisotropy_index": 0.77, "bulk_over_shear_modulus": 3.25, "young_moduli_along_x_y_z_GPa": [37.3, 37.3, 33.1], "linear_compressibilities_along_x_y_z_per_TPa": [4.38, 4.38, 6.88], "longitudinal_sound_speed_km_per_s": 4.04, "transverse_sound_speed_km_per_s": 1.89, "mean_sound_speed_km_per_s": 2.12, "debye_temperature_K": 226, "minimum_lattice_thermal_conductivity_W_per_m_K": 0.56}, "ground_state": {"method": "r²SCAN", "program": "dft", "energy_above_hull_meV_per_atom": 0, "magnetic_order": "none"}, "run_times": {"this_property": ["r²SCAN relaxation in a fixed cell for the elastic constants, 4 runs (8 atoms, 288 k-points): from 31 s (5 steps) to 76 s (9 steps) on 16 vCPUs (AMD EPYC), summing to 3.6 min.", "r²SCAN relaxation in a fixed cell for the elastic constants (8 atoms, 288 k-points, 2 steps): 79 s on 4 vCPUs (AMD EPYC).", "r²SCAN single point for the elastic constants (8 atoms, 288 k-points): 13 s on 4 vCPUs (AMD EPYC).", "Together these used 63 vCPU-minutes."]}}